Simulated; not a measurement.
{"formula": "K3La2USe6", "space_group": "C2/m", "property": "magnetic ground state among collinear orders", "method": {"name": "r²SCAN+rVV10", "program": "dft", "known_error": "On compounds of Ce, Yb and the actinides in our tests, it told rightly whether a magnet has a net moment or is an antiferromagnet in 29 of 41, and gave moments to 30 of 43 that have no magnetic order. Its competing phases and elements may have used any of our builds. Put on one zero, their energies agreed within 0.13 meV per atom in nine of ten, but about one magnetic run in fifty ended in another state."}, "notes": ["The moments are spins alone, and a site's is that within a sphere whose radius is about 0.4 of its atom's shortest bond.", "The values with spin–orbit coupling rest on a further run, with no atom moved and the spins started along c. All the others leave it out. A small change in an actinide's spin doesn't show that the coupling matters little.", "A partly filled 5f shell has several states in r²SCAN, and a calculation can end in one that is up to 0.1 eV per atom above the lowest, with another gap and another ranking of the magnetic orders.", "The moments on uranium are the spins alone, without the orbital moment, which opposes the spin and is usually as large or larger. The real moments on uranium, and their order, may be quite different, or they may vanish.", "r²SCAN puts the filled 5f levels of uranium too high and the empty ones too low, so the real gap may be much wider than r²SCAN's.", "With spin–orbit coupling a gap in r²SCAN+rVV10 is usually too narrow, so it needn't be nearer the real one than the gap without."], "caution": "Some of these results are doubtful; see the notes after them.", "values": {"magnetic_order": "antiferromagnetic", "kind_of_order_is_decided_in_this_method": true, "net_moment_μB_per_formula_unit": 0.0, "site_moments_μB": {"U": [2.68, -2.68]}, "with_spin_orbit": {"sizes_of_spin_moments_μB": {"U": 2.54}}, "without_it_on_the_same_k_points": {"sizes_of_spin_moments_μB": {"U": 2.68}}, "list_of_orders": [{"order": "the ground state's order (spins opposed in 2/3 of the U–U pairs at 7.59 Å and none at 7.96 Å)", "energy_meV_per_magnetic_atom": -5.4}, {"order": "spins opposed in 2/3 of the U–U pairs at 7.59 Å and all at 7.96 Å", "energy_meV_per_magnetic_atom": -5.4}, {"order": "spins opposed in none of the U–U pairs at 7.59 Å and all at 7.96 Å", "energy_meV_per_magnetic_atom": -0.2}, {"order": "parallel spins", "energy_meV_per_magnetic_atom": 0}]}, "structure": {"cell": {"a": 7.594, "b": 13.153, "c": 7.96, "beta": 108.55}, "sites": [["K", "2a", 0, 0, 0], ["K", "4g", 0, 0.3325, 0], ["La", "4h", 0, 0.1666, 0.5], ["U", "2d", 0, 0.5, 0.5], ["Se", "4i", 0.2431, 0, 0.7152], ["Se", "8j", 0.2361, 0.3356, 0.7152]], "relaxed_in": "r²SCAN+rVV10", "starting_structure": "a calculated one from the Alexandria database"}, "ground_state": {"method": "r²SCAN+rVV10", "program": "dft", "energy_above_hull_meV_per_atom": 1}, "notes_on_the_results": {"notes": ["By their coarse meshes of k-points, the list's energies can be several meV off.", "Spins are opposed in 2/3 of the U–U pairs at 7.59 Å and in none at 7.96 Å. The spins form alternating (110) layers, 6.3 Å apart. With its spins parallel, the net moment is 3.00 μB per formula unit, which counts the spin outside the spheres too.", "This is the lowest state found from seven collinear starts. The list's distances and energies, per U, are from rougher runs with fewer k-points, on the structure relaxed from parallel spins. With the full k-points, and relaxed only where that promised a gain, this state lies 4.2 meV per U below parallel spins. Relaxing this order promised next to no gain, so its structure is the one to which the parallel start relaxed. The list leaves out further states, from −0.2 up.", "The ground state's band edges weren't searched for again with spin–orbit coupling, so its gap with that may be too wide."]}}